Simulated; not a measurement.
{"formula": "Ag2GaAlTe4", "space_group": "I-4", "property": "point defect", "of": {"defect": "Mg on Al's site"}, "method": {"name": "HSE06 supercell at one k-point, with the atoms held where r²SCAN+rVV10 left them after a search in PBEsol, and corrected for its size", "program": "VASP 6.6.1, with our DFT code for the band gap and the permittivities, and pydefect 0.10.1 for the correction", "known_error": "Only two deep acceptors' levels were checked, which were 0.06 and 0.13 eV deeper than measured."}, "notes": ["Charges from +1 to −1 were calculated, in a supercell of 48 atoms whose images lie 11.7 Å apart. There, at one mean-value k-point, away from Γ, VASP relaxed six defect structures with PBEsol, and then, with r²SCAN+rVV10, the best at each charge that the defect held. A relaxation stops, often at its first step in the second functional, once it is predicted to gain under 4 meV more in the first or 8 meV in the second, and that gain is counted. One that runs out of steps may have up to 50 meV left. The size correction (after Kumagai and Oba) uses a static permittivity of 10.6 to 10.8 by axis.", "Only the nearest neighbours are listed, so longer bonds may be left out.", "The remaining notes are on the crystal's structure and ground state.", "r²SCAN+rVV10 puts Cu's and Ag's filled d levels too high, so such a compound's gap is typically 0.6 to 1.1 eV too narrow, and can close.", "With spin–orbit coupling a gap in r²SCAN+rVV10 is usually too narrow, so it needn't be nearer the real one than the gap without."], "caution": "Some of these results are doubtful; see the notes after them.", "structure": {"cell": {"a": 6.339, "c": 12.021}, "sites": [["Ag", "2a", 0, 0, 0], ["Ag", "2c", 0, 0.5, 0.25], ["Ga", "2b", 0, 0, 0.5], ["Al", "2d", 0, 0.5, 0.75], ["Te", "8g", 0.2305, 0.25, 0.6254]], "relaxed_in": "r²SCAN+rVV10", "starting_structure": "a calculated one from the Open Quantum Materials Database"}, "values": {"host_band_gap_eV": 1.64, "stable_charges": [0, -1], "transition_levels": [{"charges": "0/-1", "above_valence_band_eV": null, "below_conduction_band_eV": null}]}, "ground_state": {"method": "r²SCAN+rVV10", "program": "our DFT code", "energy_above_hull_meV_per_atom": 1, "magnetic_order": "none"}, "notes_on_the_results": {"notes": ["VASP then ran HSE06 on three of the defect's structures and on the perfect cell, with the atoms held. Those are the states that were stable in r²SCAN or might become so, and the hybrid hasn't tested any other charge. The valence-band top is the perfect cell's highest level, moved by r²SCAN's step from its k-point to the true top, and the gap of 1.6 eV is HSE06's by our DFT code. These values leave out spin–orbit coupling, which narrows the ground state's gap by 0.17 eV.", "A carrier is widely spread in the hybrid. In so small a cell its exchange with itself and the size correction then make its level too deep, so that isn't settled. In our tests such acceptors came out 0.15 to 0.35 eV deeper than measured.", "As the Fermi level rises through the gap, the defect's charge goes from 0 to −1. (0/−1) isn't settled, and came out 0.05 eV above the valence-band top and 1.59 eV below the conduction-band bottom. No positive state was found to be stable in the gap (though the crossing (+1/0) lies only 0.21 eV inside the valence band).", "Counting from the valence-band top, the study from r²SCAN+rVV10's energies, in the same gap, has (0/−1) shallow, about 0.048 eV from the valence-band top by a hydrogen-like model.", "At a charge of −1, it has 4 Te at 2.73 Å, where Al had 4 Te at 2.62 Å. At a charge of 0, with one unpaired electron and 41% of the atoms' spin on six Te, it has 4 Te at 2.73 to 2.76 Å, where Al had 4 Te at 2.62 Å.", "At a charge of 0 a carrier has a wide orbital, which in so small a cell gains up to 0.09 eV too much by exchange with itself, so it may be bound that much less."]}, "run_times": {"this_property": ["Our DFT code, r²SCAN single point, 2 runs (8 atoms): 11 s (36 k-points) and 14 s (144 k-points) on 4 vCPUs.", "Our DFT code, r²SCAN single point with band energies, 3 runs (8 atoms): from 9 s (75 k-points, bands at 4 k-points) to 19 s (36 k-points, bands at 62 k-points) on 4 vCPUs (AMD EPYC), summing to 39 s.", "Our DFT code, HSE06 single point with band energies (8 atoms, 75 k-points, bands at 4 k-points): 2.1 min on 16 vCPUs (AMD EPYC).", "Our DFT code, r²SCAN DFPT Γ-point phonons, permittivity and Born charges with their ground state (8 atoms, 5×5×5 k-mesh, 7×7×7 k-mesh for the density and further k-points of its own for the field's response): 86 s on 16 vCPUs (AMD EPYC).", "pydefect, finite-size charge corrections, 8 runs: 2 to 3 s each on 4 vCPUs, summing to 17 s.", "Its runs, timed or not, include those on the perfect crystal, and the semilocal search for the defect's structures."]}}